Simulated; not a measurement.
{"formula": "LaTa3O9", "space_group": "C2/m", "property": "point defect", "of": {"defect": "interstitial O"}, "method": {"name": "r²SCAN supercell at one k-point, searched from several starting structures in PBEsol, corrected for its size, and set against HSE06's band edges", "program": "VASP 6.6.1, with our DFT code for the band edges and the permittivity, and pydefect 0.10.1 for the correction"}, "notes": ["Charges from +4 to −2 were calculated, in a supercell of 78 atoms whose images lie 9.7 Å apart. There, at one mean-value k-point, away from Γ, VASP relaxed 24 defect structures with PBEsol, and then, with r²SCAN, the best at each charge that the defect held. A relaxation stops, often at its first step in the second functional, once it is predicted to gain under 4 meV more in the first or 8 meV in the second, and that gain is counted. One that runs out of steps may have up to 50 meV left. The size correction (after Kumagai and Oba) uses a static permittivity of 58 to 131 by axis.", "The band edges are HSE06's, by our DFT code, 3.8 eV apart. Aligned by the mean electrostatic potential, HSE06's valence-band top lies 0.70 eV below r²SCAN's, and its conduction-band bottom 0.26 eV above r²SCAN's, whose gap is 2.83 eV with the supercell's settings. These values leave out spin–orbit coupling, which narrows the ground state's gap by 0.05 eV. Unless it is said below, a deep level stays put while those edges move, so its depth changes by that edge's shift.", "Each charge's spin was chosen at a k-point that splits degenerate levels, and in PBEsol unless another came close there, so a higher one may be the true one. Only its likeliest places were calculated, so a lower one may have been missed. Only the nearest neighbours are listed, so longer bonds may be left out.", "The remaining notes are on the crystal's structure and ground state.", "The gap in r²SCAN is typically 20 to 30% too narrow, by our tests."], "caution": "Some of these results are doubtful; see the notes after them.", "structure": {"cell": {"a": 16.651, "b": 5.541, "c": 9.689, "beta": 125.02}, "sites": [["La", "4i", 0.1681, 0, 0.0008], ["Ta", "4i", 0.0846, 0, 0.2518], ["Ta", "4i", 0.2473, 0, 0.734], ["Ta", "4i", 0.424, 0, 0.26], ["O", "2a", 0, 0, 0], ["O", "2d", 0, 0.5, 0.5], ["O", "4i", 0.1656, 0, 0.4963], ["O", "4i", 0.3248, 0, 0.0004], ["O", "8j", 0.0091, 0.2406, 0.7673], ["O", "8j", 0.165, 0.2412, 0.233], ["O", "8j", 0.1734, 0.2495, 0.7703]], "relaxed_in": "r²SCAN", "starting_structure": "a calculated one from the Materials Project"}, "values": {"stable_charges": null, "transition_levels": null, "formation_energy_with_fermi_level_at_valence_band_top_eV": null, "formation_energy_with_fermi_level_in_mid_gap_eV": null}, "ground_state": {"method": "r²SCAN", "program": "our DFT code", "energy_above_hull_meV_per_atom": 16, "magnetic_order": "none"}, "notes_on_the_results": {"notes": ["The defect's levels aren't settled, since at a charge of +4 and −2 a run didn't finish or didn't settle.", "The study goes on without counting those runs of the defect, so none of the numbers below is settled. That leaves no calculated state at a charge of +4, though one there may be stable. It may lie far lower, so any formation energy below may be far too high, and any charge beyond those that were calculated is a guess. As the Fermi level rises through the gap, the defect's charge goes from +3 to +2, then 0, then −2. (+3/+2) lies 0.91 eV above the valence-band top and 2.88 eV below the conduction-band bottom. (+2/0) isn't settled: at a charge of +1, its electron might trap itself in so polar a crystal, and no distortion that would trap it was calculated. Whatever that state's energy, the charges +2 and 0 cross 1.10 eV above the valence-band top and 2.69 eV below the conduction-band bottom. The charge of 0 may not be stable at all, since the state at a charge of +1 may lie lower. (0/−2) lies 2.21 eV above the valence-band top and 1.58 eV below the conduction-band bottom. It takes more than one electron at once (negative U), and there the charge −1 lies 0.33 eV higher.", "At a charge of −2, it has 2 Ta at 1.96 to 1.99 Å and 1 O at 2.25 Å, and one O atom has moved 1.0 Å away from it. At a charge of 0, it has 1 O at 1.52 Å, and one O atom has moved 0.8 Å away from it. At a charge of +2, it has 2 O at 1.47 to 1.50 Å, and 2 O atoms have moved 0.8 to 0.9 Å towards it. At a charge of +3, with one unpaired electron and 67% of the atoms' spin on one O, it has 2 O at 1.44 to 1.47 Å, and 2 O atoms have moved 0.8 to 1.0 Å towards it.", "Formation energy, not settled: 2.24 eV with the Fermi level in mid-gap (−0.87 eV at the valence-band top and −0.92 eV at the conduction-band bottom), under the conditions of growth that favour the defect most, with a chemical potential, counted from the element at 0 K, of −1.10 eV for O, in equilibrium with O₂ gas at 1000 K and 1 bar. Under the conditions that favour it least, it costs 3.27 eV more. Where the energy is below zero, the defect would form until it had moved the Fermi level. These energies put the crystal 8 meV per atom above its competing phases of other formulas, which is within the functional's error, so it is taken as level with them, which narrows the chemical potentials' range or fixes them.", "At a charge of −1 the defect can capture an electron from the conduction-band bottom, which frees 1.90 eV. Its luminescence isn't settled, since its levels aren't, so these numbers are only for information. The atoms then move, by 3.9 amu^½ Å in mass-weighted distance, and give 1.75 eV to phonons, so the emission peaks at 0.15 eV. Of that relaxation, 0.36 eV is the correction for the cell's size, mostly for the ions' polarisation beyond it. The motion and its forces are only those within the cell. By the forces that set off that motion, the phonons' mean energy is 68 meV, and so the Huang–Rhys factor is 26. That makes the band 0.81 eV wide at half its height in the cold, and 0.87 eV at 300 K. The two states' parabolas cross 0.00 eV up, which is the classical barrier to capture without light. Any error in HSE06's gap passes into these energies. This capture is at the level (−1/−2), 1.89 eV above the valence-band top and 1.90 eV below the conduction-band bottom. That isn't among the levels above, since the state at a charge of −1 misses being stable by 0.33 eV where it comes nearest. In that state, with one unpaired electron and 94% of the atoms' spin on two O, it has 1 O at 1.97 Å and 2 Ta at 2.05 Å, and one O atom has moved 0.9 Å away from it.", "At a charge of +4 and −2 at least one starting structure didn't settle, or rearranged the whole cell, and is left out.", "These further numbers aren't settled. With a calculated band mass of 0.51 free-electron masses, a hydrogen-like model would bind the electron at a charge of +1 by under 0.01 eV.", "The remaining notes are on the crystal's structure and ground state.", "The crystal lies 16 meV per atom above another structure of this formula, one built by analogy with a form of PrTa₃O₉, in space group P2_1/m.", "Another structure of this formula, a measured one (COD 1540895) in space group Pnma, lies 12 meV per atom below the crystal."], "on_the_method": {"known_error": "This sort of defect wasn't checked systematically, but donors' levels deeper than 0.1 eV were 0.4 eV from measured ones on average, and anion vacancies' 0.6 eV; formation energies were 0.5 eV off for Schottky and Frenkel pairs, nearly all in halides, and a like calculation of neutral oxygen vacancies was 0.8 eV off."}}, "run_times": {"this_property": ["Our DFT code, r²SCAN single point (26 atoms, 36 k-points): 16 s on 4 vCPUs (AMD EPYC).", "Our DFT code, HSE06 single point with band energies (26 atoms, 36 k-points, bands at 4 k-points): 4.8 min on 16 vCPUs (AMD EPYC).", "Our DFT code, r²SCAN single point with band energies (26 atoms, 72 k-points, bands at 4 k-points): 10 s on 16 vCPUs (AMD EPYC).", "Our DFT code, r²SCAN DFPT Γ-point phonons, permittivity and Born charges with their ground state (26 atoms, 36 k-points, further k-points of its own for the field's response): 1.9 min on 16 vCPUs (AMD EPYC).", "Our DFT code, r²SCAN DFPT Γ-point phonons with their ground state (26 atoms, 108 k-points): 2.4 min on 16 vCPUs (AMD EPYC).", "pydefect, finite-size charge corrections, 21 runs: 2 to 3 s each on 4 vCPUs, summing to 52 s.", "Its runs, timed or not, include those on the perfect crystal, and any on an element, but not those behind its hull of competing phases."]}}